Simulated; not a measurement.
{"formula": "SrAu5Al2", "space_group": "Immm", "property": "orbital make-up of the electronic states", "method": {"name": "r²SCAN, with Löwdin's projections of the states", "program": "our DFT code", "known_error": "In our tests on 61 crystals, our DFT code and VASP agreed within 0.05 eV on a centre and 1 point on a share nine times in ten, but another choice of orbitals often changes a share by 10 to 60% of itself, and typically moves a centre by 0.1 eV, or by 0.3 for an early metal's d and 0.7 for a metal's p."}, "notes": ["Our DFT code projects the states on free atoms' orbitals, made orthogonal by Löwdin's method, and our own script averages over energy, so counts and shares are approximate.", "A shell's centre is the mean energy of the middle 80% of its filled states, over all its element's atoms, and its marks are the means around their 10% and 90% points. Its count includes its share of the bonds, so a formally empty shell has one too.", "Energies are from the Fermi level, and states are counted down to −12 eV, or −17 for Al 3p. A shell may have gaps between its marks, so its centre is a mean and needn't be a level. Weight in a distant band can pull a mark far out, and the centre too.", "Densities of states are of both spins, and are converged to about 5%, except beside narrow peaks and in dips. Those at the Fermi level are averaged over about 0.1 eV, so beside a steep edge they take in its tail.", "The rest of the states lies in shells that aren't named, such as most elements' outer s, or in no orbital, as between the atoms. Most metals' empty p shells aren't projected on, so their neighbours' counts and shares take in part of that weight.", "The empty d shell of Sr is projected on for the shares, and not for the counts.", "The d shell of Sr is wide enough to take in part of the neighbours' states, so its weight at the Fermi level can be too high.", "These states are calculated without spin–orbit coupling, which would split Au 5d."], "structure": {"cell": {"a": 4.24, "b": 7.03, "c": 10.906}, "sites": [["Sr", "2a", 0, 0, 0], ["Au", "2d", 0.5, 0, 0.5], ["Au", "8l", 0, 0.2026, 0.359], ["Al", "4j", 0.5, 0, 0.2644]], "relaxed_in": "r²SCAN", "starting_structure": "a calculated one from the Alexandria database"}, "values": {"filled_shells": {"Au 5d": {"electrons_per_atom": 9.7, "centre_eV": -4.84, "lower_mark_eV": -6.3, "upper_mark_eV": -3.3}, "Al 3p": {"electrons_per_atom": 2.5, "centre_eV": -3.61, "lower_mark_eV": -7.0, "upper_mark_eV": -0.5}}, "states_at_the_fermi_level_per_eV_per_atom": 0.33, "mean_states_per_eV_per_atom_in_ranges_from_the_fermi_level": {"−1.5 to 0 eV": 0.36, "−0.3 to 0 eV": 0.32, "0 to 0.3 eV": 0.34, "0 to 1.5 eV": 0.34}, "shares_at_the_fermi_level_percent": {"Al 3p": 34, "Sr 4d": 16, "Au 5d": 15, "the rest": 35}, "states_at_the_fermi_level_per_eV_per_atom_of_its_element": {"Sr 4d": 0.42, "Au 5d": 0.078, "Al 3p": 0.46}}, "ground_state": {"method": "r²SCAN", "program": "our DFT code", "energy_above_hull_meV_per_atom": 44, "magnetic_order": "none"}, "notes_on_the_results": {"notes": ["Within 1.5 eV of the Fermi level the density of states, per eV and atom and averaged over about 0.1 eV, is highest (0.41) at −1.10 eV. Within 1.5 eV of the Fermi level it is lowest (0.26) at the upper end of that range."]}, "run_times": {"this_property": ["Our DFT code, r²SCAN single point with density of states, 2 runs (8 atoms, 10×10×10 k-mesh, 18×18×18 k-mesh for the density of states): 37 to 38 s each on 16 vCPUs (AMD EPYC).", "Of these, the runs added for the analysis of the shells (methods run: r²SCAN) used 10 vCPU-minutes.", "Of these, the runs added for the analysis of the Fermi level (methods run: r²SCAN) used 9.9 vCPU-minutes.", "A calculation may also rest on runs that weren't added for it."]}}